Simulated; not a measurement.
{"formula": "BaLa2S4", "space_group": "I-42d", "property": "lattice thermal conductivity", "of": {"temperature_K": 600}, "method": {"name": "the phonons' Boltzmann equation with three-phonon, four-phonon and isotope scattering, and wave-like tunnelling between branches, on forces from r²SCAN+rVV10", "program": "The DFT code, phono3py 4.13 and FourPhonon 1.3, with our own scripts for the force constants", "known_error": "In our test of r²SCAN near 300 K on 7 crystals with such strongly damped phonons, it was typically a factor of 1.4 from the measured value, and mostly too low."}, "notes": ["The crystal is taken as perfectly ordered, and any mixing of its elements on one kind of site, as in a solid solution, would usually lower the conductivity, and greatly if their masses differ widely.", "The conductivity is a mean over directions, for the perfect lattice as it is at 0 K, whether or not that survives to this temperature.", "The force constants were fitted to the forces in 100 randomly displaced supercells, with Born charges found by perturbation theory with r²SCAN.", "The strongest bonds set the cubic forces' share, which says little of a loosely held atom.", "The carriers' medians are weighted by the heat that each mode carries, and that of the free path needn't be the product of the other two. These medians follow whichever modes still carry the heat, so more scattering can raise them.", "Branches are counted from the lowest at each wavevector.", "The phonons' mesh has 686 wavevectors, and a listed mode's share of the heat is that of all its equivalent wavevectors together. The modes nearest Γ also stand for the longer waves that the mesh misses, so their shares, and those of the lowest frequencies, depend on the mesh.", "Tunnelling between branches is in the conductivity, and is left out of the shares of the heat and of the medians.", "Wavevectors q are in the reciprocal axes of the conventional cell.", "The remaining notes are on the crystal's structure and ground state.", "The gap in r²SCAN+rVV10 is typically 20 to 30% too narrow, by our tests."], "caution": "Some of these results are doubtful; see the notes after them.", "values": {"conductivity_W_per_m_K": 1.1, "conductivity_by_axis_W_per_m_K": {"a": 1.1, "b": 1.1, "c": 1.1}, "isotopically_pure_conductivity_W_per_m_K": 1.1, "conductivity_in_100_nm_grains_W_per_m_K": 0.9, "frequency_below_which_heat_is_carried_in_100_nm_grains_cm-1": {"50%": 45, "90%": 113}, "percent_of_heat_by_the_lowest_three_branches_in_100_nm_grains": 75, "lattice_thermal_diffusivity_mm2_per_s": 0.66, "isochoric_heat_capacity_MJ_per_m3_K": 1.61, "heat_carriers": {"median_free_path_nm": 14, "median_speed_km_per_s": 2.3, "median_lifetime_ps": 5.2, "percent_of_heat_capacity_that_carries_half_the_heat": 0.71}, "frequency_below_which_heat_is_carried_cm-1": {"50%": 40, "90%": 109}, "percent_of_heat_by_frequency_cm-1": {"0 to 20": 14, "20 to 40": 36, "40 to 60": 27, "60 to 80": 5, "80 to 100": 6, "100 to 120": 6, "120 to 140": 2, "over 140": 4}, "percent_of_heat_by_branch": {"1": 29, "2": 25, "3": 25, "4": 1, "5": 1, "6": 1, "7 to 42": 18}, "modes_that_carry_the_most_heat": [{"branch": 3, "at": "q = (1/7, 0, 1/7)", "equivalent_wavevectors": 8, "frequency_cm-1": 35, "speed_km_per_s": 4.5, "lifetime_ps": 8.4, "percent_of_heat": 4.4}, {"branch": 3, "at": "q = (1/7, 0, 0)", "equivalent_wavevectors": 4, "frequency_cm-1": 26, "speed_km_per_s": 4.8, "lifetime_ps": 12, "percent_of_heat": 4.3}, {"branch": 2, "at": "q = (1/7, 0, 0)", "equivalent_wavevectors": 4, "frequency_cm-1": 13, "speed_km_per_s": 2.4, "lifetime_ps": 36, "percent_of_heat": 3.3}, {"branch": 1, "at": "q = (1/7, 0, 1/7)", "equivalent_wavevectors": 8, "frequency_cm-1": 18, "speed_km_per_s": 2.3, "lifetime_ps": 20, "percent_of_heat": 2.9}, {"branch": 3, "at": "q = (1/7, 1/7, 1/7)", "equivalent_wavevectors": 8, "frequency_cm-1": 42, "speed_km_per_s": 4.3, "lifetime_ps": 6.5, "percent_of_heat": 2.8}, {"branch": 1, "at": "q = (1/7, 0, 0)", "equivalent_wavevectors": 4, "frequency_cm-1": 12, "speed_km_per_s": 2.2, "lifetime_ps": 35, "percent_of_heat": 2.7}, {"branch": 3, "at": "q = (1/7, 1/7, 0)", "equivalent_wavevectors": 4, "frequency_cm-1": 35, "speed_km_per_s": 4.5, "lifetime_ps": 9.8, "percent_of_heat": 2.6}, {"branch": 3, "at": "q = (0, 0, 1/7)", "equivalent_wavevectors": 2, "frequency_cm-1": 27, "speed_km_per_s": 4.9, "lifetime_ps": 13, "percent_of_heat": 2.4}], "heat_capacity_weighted_anharmonic_linewidth_percent_of_frequency": 5.0, "cubic_forces_at_classical_thermal_displacements_percent_of_harmonic": 21, "four_phonon_percent_of_heat_carrying_phonons_scattering": 8, "tunnelling_percent_of_conductivity": 23}, "structure": {"cell": {"a": 8.939, "c": 8.878}, "sites": [["Ba", "4a", 0, 0, 0], ["La", "8d", 0.3734, 0.25, 0.125], ["S", "16e", 0.0774, 0.1692, 0.3119]], "relaxed_in": "r²SCAN+rVV10", "starting_structure": "a calculated one from the Materials Project"}, "ground_state": {"method": "r²SCAN+rVV10", "program": "dft", "energy_above_hull_meV_per_atom": 0, "magnetic_order": "none"}, "notes_on_the_results": {"notes": ["The conductivity would be 7% higher without four-phonon scattering, and unchanged in the relaxation-time approximation.", "Our own correction for the longest sound waves, which phono3py's mesh samples poorly, gives 11% of the conductivity.", "The grains' walls are taken to scatter every phonon. The conductivity in grains includes 0.25 W/(m K) of tunnelling, which was calculated again with the walls' scattering added to the modes' widths.", "Tunnelling isn't calculated again for the mean values without four-phonon scattering and with one isotope of each element, but is held at 0.25 W/(m K).", "By the fitted force constants, the lowest optical mode at Γ is 77 cm⁻¹, moving the atoms mostly perpendicular to c, with 100% of its kinetic energy on La; and the lowest mode of the waves that double the cell, at q = (1/2, 0, 1/2), is 56 cm⁻¹, moving the atoms mostly perpendicular to c, with 70% of its kinetic energy on La, 17% on S and 14% on Ba. A mode can be low because its atoms are heavy, so these shares needn't show which atom is held most loosely.", "At 600 K its phonons are strongly damped. Heat then also shifts their frequencies, which is left out, and can change the value by a third or more.", "A separate calculation of its harmonic spectrum, by frozen waves, found no imaginary mode at its own wavevectors."]}, "run_times": {"this_property": ["Drawing of randomly displaced supercells: 1 s on 4 vCPUs (AMD EPYC).", "r²SCAN+rVV10 single point, 104 runs: from 7 s (42 atoms, 2×2×2 k-mesh) to 78 s (70 atoms, 12 k-points) on 16 vCPUs, summing to 33 min.", "r²SCAN DFPT permittivity and Born charges with their ground state (14 atoms, 45 k-points, further k-points of its own for the field's response): 20 s on 16 vCPUs (Intel Xeon).", "phono3py and FourPhonon, phonon Boltzmann transport with three-phonon scattering and randomly sampled four-phonon processes, after a fit of force constants to given forces (14 atoms, 686 three-phonon q-points): 4.3 min on 16 vCPUs (Intel Xeon).", "Together these used 10 vCPU-hours."]}}